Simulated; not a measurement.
{"series": "The resistance that guests add to the Σ5 (310)[001] symmetric tilt boundary of Al (fcc)", "what_changes": "the guest", "about": "These values are gathered from the members' own records, and the series may have further members that aren't given here. A pair of members is compared in the methods that have both. The methods disagree on it if two put it in opposite orders, each by more than any stated margin, and it's otherwise too close to tell if one is within that margin. Signs are counted likewise. A percentage is null where the mean size is within the margin. Agreement between methods doesn't show that they're right.", "quantities": [{"quantity": "the added specific resistance at 0.99 guests per nm², in fΩ m²", "methods_and_checks": ["Landauer transmission from plane-wave DFT, in r²SCAN, PBEsol and LAK (the meta-GGA of Lebeda, Aschebrock and Kümmel), across one flat, ordered boundary that r²SCAN relaxed from potentials' proposals. The resistance leaves out the perfect crystals' ballistic one. We found no usable measurement of what a known amount of an impurity adds to a boundary's resistance. On elemental metals' clean boundaries this method missed its lab check, as in earlier studies, since real polycrystals resisted up to several times as much. The guests are an ordered array, relaxed from the lowest site that a dilute search found."], "members": [{"member": "Cu", "note": "The clean boundary has 0.345 fΩ m² in r²SCAN. In r²SCAN and PBEsol and LAK this cell or the clean one lacks the second, refined self-consistent run, so their difference is less sure.", "r²SCAN": -0.002, "PBEsol": -0.001, "LAK": -0.003}, {"member": "F", "note": "The clean boundary has 0.345 fΩ m² in r²SCAN. In r²SCAN and PBEsol and LAK this cell or the clean one lacks the second, refined self-consistent run, so their difference is less sure.", "r²SCAN": 0.073, "PBEsol": 0.069, "LAK": 0.076}, {"member": "H", "note": "The clean boundary has 0.345 fΩ m² in r²SCAN. In r²SCAN and PBEsol and LAK this cell or the clean one lacks the second, refined self-consistent run, so their difference is less sure.", "r²SCAN": 0.009, "PBEsol": 0.007, "LAK": 0.009}, {"member": "Mg", "note": "The clean boundary has 0.345 fΩ m² in r²SCAN. In r²SCAN and PBEsol and LAK this cell or the clean one lacks the second, refined self-consistent run, so their difference is less sure.", "r²SCAN": 0.029, "PBEsol": 0.027, "LAK": 0.029}, {"member": "Ni", "note": "The clean boundary has 0.345 fΩ m² in r²SCAN. In r²SCAN and PBEsol and LAK this cell or the clean one lacks the second, refined self-consistent run, so their difference is less sure.", "r²SCAN": 0.023, "PBEsol": 0.023, "LAK": 0.025}, {"member": "O", "note": "The clean boundary has 0.345 fΩ m² in r²SCAN. In r²SCAN and PBEsol and LAK this cell or the clean one lacks the second, refined self-consistent run, so their difference is less sure.", "r²SCAN": 0.063, "PBEsol": 0.063, "LAK": 0.064}, {"member": "Si", "note": "The clean boundary has 0.345 fΩ m² in r²SCAN. In r²SCAN and PBEsol and LAK this cell or the clean one lacks the second, refined self-consistent run, so their difference is less sure.", "r²SCAN": 0.006, "PBEsol": 0.003, "LAK": 0.006}, {"member": "Ti", "note": "The clean boundary has 0.345 fΩ m² in r²SCAN. In r²SCAN and PBEsol and LAK this cell or the clean one lacks the second, refined self-consistent run, so their difference is less sure.", "r²SCAN": 0.126, "PBEsol": 0.119, "LAK": 0.128}, {"member": "Zn", "note": "The clean boundary has 0.345 fΩ m² in r²SCAN. In r²SCAN and PBEsol and LAK this cell or the clean one lacks the second, refined self-consistent run, so their difference is less sure.", "r²SCAN": 0.01, "PBEsol": 0.009, "LAK": 0.009}], "agreement": {"margin": 0.01, "all methods": {"on_each_member's_sign": {"agree": 5, "disagree": 0, "too_close_to_tell": 4}, "on_each_pair's_order": {"agree": 28, "disagree": 0, "too_close_to_tell": 8}}, "PBEsol against r²SCAN": {"on_each_member's_sign": {"agree": 5, "disagree": 0, "too_close_to_tell": 4}, "on_each_pair's_order": {"agree": 28, "disagree": 0, "too_close_to_tell": 8}, "mean_difference": -0.002, "mean_absolute_difference_as_percent_of_the_mean_size": 5.9, "mean_absolute_difference_in_changes_between_members_as_percent_of_their_mean_size": 6.1}, "LAK against r²SCAN": {"on_each_member's_sign": {"agree": 5, "disagree": 0, "too_close_to_tell": 4}, "on_each_pair's_order": {"agree": 30, "disagree": 0, "too_close_to_tell": 6}, "mean_difference": 0.000667, "mean_absolute_difference_as_percent_of_the_mean_size": 2.9, "mean_absolute_difference_in_changes_between_members_as_percent_of_their_mean_size": 3.6}}}, {"quantity": "the added specific resistance at 3.96 guests per nm², in fΩ m²", "methods_and_checks": ["Landauer transmission from plane-wave DFT, in r²SCAN, PBEsol and LAK (the meta-GGA of Lebeda, Aschebrock and Kümmel), across one flat, ordered boundary that r²SCAN relaxed from potentials' proposals. The resistance leaves out the perfect crystals' ballistic one. We found no usable measurement of what a known amount of an impurity adds to a boundary's resistance. On elemental metals' clean boundaries this method missed its lab check, as in earlier studies, since real polycrystals resisted up to several times as much. The guests are an ordered array, relaxed from the lowest site that a dilute search found."], "members": [{"member": "Cu", "note": "The clean boundary has 0.345 fΩ m² in r²SCAN. In r²SCAN and PBEsol and LAK this cell or the clean one lacks the second, refined self-consistent run, so their difference is less sure.", "r²SCAN": 0.086, "PBEsol": 0.083, "LAK": 0.086}, {"member": "F", "note": "The clean boundary has 0.345 fΩ m² in r²SCAN. From its start at the searched site the grains slid by 0.4 Å, and neighbours' distances changed by up to 0.4 Å. So the boundary has changed its form, and the added resistance includes that. In r²SCAN and PBEsol and LAK this cell or the clean one lacks the second, refined self-consistent run, so their difference is less sure.", "r²SCAN": 0.46, "PBEsol": 0.441, "LAK": 0.477}, {"member": "H", "note": "The clean boundary has 0.345 fΩ m² in r²SCAN. From its start at the searched site the grains slid by 0.6 Å, and neighbours' distances changed by up to 0.4 Å. So the boundary has changed its form, and the added resistance includes that. In r²SCAN and PBEsol and LAK this cell or the clean one lacks the second, refined self-consistent run, so their difference is less sure.", "r²SCAN": 0.075, "PBEsol": 0.06, "LAK": 0.079}, {"member": "Mg", "note": "The clean boundary has 0.345 fΩ m² in r²SCAN. In r²SCAN and PBEsol and LAK this cell or the clean one lacks the second, refined self-consistent run, so their difference is less sure.", "r²SCAN": 0.115, "PBEsol": 0.108, "LAK": 0.12}, {"member": "Ni", "note": "The clean boundary has 0.345 fΩ m² in r²SCAN. In r²SCAN and PBEsol and LAK this cell or the clean one lacks the second, refined self-consistent run, so their difference is less sure.", "r²SCAN": 0.096, "PBEsol": 0.099, "LAK": 0.097}, {"member": "O", "note": "The clean boundary has 0.345 fΩ m² in r²SCAN. In r²SCAN and PBEsol and LAK this cell or the clean one lacks the second, refined self-consistent run, so their difference is less sure.", "r²SCAN": 0.327, "PBEsol": 0.313, "LAK": 0.338}, {"member": "Si", "note": "The clean boundary has 0.345 fΩ m² in r²SCAN. In r²SCAN and PBEsol and LAK this cell or the clean one lacks the second, refined self-consistent run, so their difference is less sure.", "r²SCAN": 0.024, "PBEsol": 0.012, "LAK": 0.029}, {"member": "Ti", "note": "The clean boundary has 0.345 fΩ m² in r²SCAN. In r²SCAN and PBEsol and LAK this cell or the clean one lacks the second, refined self-consistent run, so their difference is less sure.", "r²SCAN": 0.49, "PBEsol": 0.451, "LAK": 0.503}, {"member": "Zn", "note": "The clean boundary has 0.345 fΩ m² in r²SCAN. In r²SCAN and PBEsol and LAK this cell or the clean one lacks the second, refined self-consistent run, so their difference is less sure.", "r²SCAN": 0.033, "PBEsol": 0.028, "LAK": 0.033}], "agreement": {"margin": 0.01, "all methods": {"on_each_member's_sign": {"agree": 9, "disagree": 0}, "on_each_pair's_order": {"agree": 31, "disagree": 0, "too_close_to_tell": 5}}, "PBEsol against r²SCAN": {"on_each_member's_sign": {"agree": 9, "disagree": 0}, "on_each_pair's_order": {"agree": 32, "disagree": 0, "too_close_to_tell": 4}, "mean_difference": -0.0123, "mean_absolute_difference_as_percent_of_the_mean_size": 6.9, "mean_absolute_difference_in_changes_between_members_as_percent_of_their_mean_size": 6.6}, "LAK against r²SCAN": {"on_each_member's_sign": {"agree": 9, "disagree": 0}, "on_each_pair's_order": {"agree": 33, "disagree": 0, "too_close_to_tell": 3}, "mean_difference": 0.00622, "mean_absolute_difference_as_percent_of_the_mean_size": 3.3, "mean_absolute_difference_in_changes_between_members_as_percent_of_their_mean_size": 3.5}}}]}